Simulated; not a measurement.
{"material": "amorphous SiO₂/largely crystalline HfO₂ with an oxide layer of 75% Mg and 25% Li", "family": "dipole layers between amorphous silica and largely crystalline hafnia", "design": {"dopant": "Mg", "codopant": "Li", "share": 25}, "added_cations_1e14_per_cm2": {"Li": 1.81, "Mg": 5.44}, "method": "Learned potentials made this structure. NEP89 quenched the two films, and PET-MAD relaxed them, and then, with every mass set to 25 u, melted the middle of the stack at 5000 K, held it at 3200 K for 4.5 ps, cooled it to 1400 K in 9 ps and then to 100 K, and relaxed it. r²SCAN at 500 eV (PAW, Γ point, dipole correction) then relaxed it for up to 12 steps, towards 0.12 eV/Å. Atoms tagged 0 stayed where the potentials put them, and those tagged 2 moved as one body. The undoped stacks' and crystalline oxides' values were calculated beforehand in the DFT code, with the same PAW files. A threshold shift is the vacuum step of a blank, which is the same stack with a layer of HfO₂, less this stack's.", "check_against_measurements": "This method missed its check: for six elements, differences between mean shifts were 0.32 V off, where 0.25 was allowed and predicting no change gives 0.44. That supports a large change's direction, and not its size. The other quantities are unchecked. No measured shift was compared for Li.", "limits": "There is no silicon channel, gate metal or fixed charge, and the layer was put at the interface by hand. The potentials have no explicit long-range electrostatics. PET-MAD's energies favour large dipoles more than r²SCAN's do, so it probably exaggerates differences between layers. The slab's free faces can set its gap. The melt's height is fixed by an assumed volume for each oxide, which the added thickness mostly repeats.", "note": "This is one small glass. Its step scatters from glass to glass by 0.6 to 1.2 V, depending on the layer, so only the mean of many is a prediction. A state's shares are as the DFT code divides it among the atoms, and another division would give other shares.", "zero_of_the_shifts": "The blank only adds HfO₂ to HfO₂, which should shift nothing, yet its vacuum step lies 0.26 ± 0.05 V from that of the stack with no layer, for an unknown cause. So the zero of these shifts is unsure by about that much, and those from the blank were mostly more negative than the measured ones.", "threshold_shift_of_all_cells_V": {"mean": -0.521, "standard_error": 0.086, "cells": 126, "mean_from_the_stack_with_no_layer": -0.262}, "r2SCAN": {"vacuum_step_hafnia_less_silica_eV": -0.3, "slab_gap_eV": 4.159, "highest_filled_state_shares": {"O": 0.95, "Si": 0.0, "Hf": 0.05, "Mg": 0.0, "Li": 0.0}, "lowest_empty_state_shares": {"O": 0.65, "Si": 0.22, "Hf": 0.03, "Mg": 0.07, "Li": 0.03}, "threshold_shift_V": -1.524, "largest_force_left_eV_per_angstrom": 0.029, "dopants": {"Li": {"effective_coordination_number": 3.37, "oxygen_bond_angstrom": 1.987, "share_of_its_oxygens_on_Si": 0.71, "share_of_its_oxygens_on_Hf": 0.29}, "Mg": {"effective_coordination_number": 3.98, "oxygen_bond_angstrom": 2.009, "share_of_its_oxygens_on_Si": 0.83, "share_of_its_oxygens_on_Hf": 0.39}}, "Si_O_Si_bridges": 41, "oxygens_on_one_Si": 14, "O_O_bonds": 0}, "structure_from_the_learned_potentials": {"cell_angstrom": [10.5, 10.5, 27.0], "elements": "O Si O O O O O O Si Si O O O Si O O O Si O O Si O O O Si Si O Si Si Si Si O O O O O O Si Si O Si O Si O O O O O Si Si O O O Si O O O Si O O Si O Si O O Si Si O O O O O Hf O O O Hf O O O O O O O O O Hf O Hf O O O O O O O Hf O O O O O Hf O Hf O O O Hf O Hf Hf Hf O O O Hf O Hf Hf O O O Hf Hf O Hf O Hf O O Hf O O O Hf O Hf Hf Hf O Hf O O Mg Li Mg O O Li Mg O O O Mg O Mg Mg O", "tags": "110000110001111101010001101100011000100010010101110001001001010101101000212111222211222212122122111221111212222212121111211221222122111112122111111111111111111", "positions_angstrom": [[7.682, 5.638, 11.835], [0.867, 1.088, 9.148], [7.84, 9.416, 5.496], [8.157, 5.403, 7.286], [1.144, 0.239, 5.743], [3.814, 4.537, 5.484], [7.157, 9.02, 10.248], [6.89, 0.875, 9.441], [5.002, 1.686, 6.018], [2.759, 5.348, 6.446], [5.724, 2.92, 5.273], [3.275, 10.28, 11.936], [4.62, 9.932, 9.697], [3.18, 9.767, 10.479], [2.864, 8.119, 10.299], [2.014, 5.764, 10.638], [7.448, 3.324, 8.794], [7.613, 6.784, 13.012], [1.737, 1.59, 7.865], [5.984, 1.266, 12.61], [8.158, 5.497, 5.658], [0.932, 2.723, 5.545], [3.029, 6.828, 5.865], [9.135, 4.859, 9.777], [8.508, 9.156, 11.199], [9.995, 9.21, 8.548], [9.763, 8.68, 10.106], [8.629, 4.437, 11.305], [6.322, 9.556, 6.062], [4.019, 7.942, 6.48], [8.679, 4.283, 8.336], [4.702, 5.925, 9.962], [8.742, 0.075, 11.956], [1.177, 5.092, 6.345], [6.14, 9.698, 7.68], [0.122, 8.522, 5.5], [2.439, 3.703, 12.64], [4.744, 5.787, 8.342], [5.435, 4.437, 5.727], [9.903, 0.354, 8.598], [3.369, 6.616, 10.734], [5.652, 0.36, 5.402], [0.051, 3.935, 6.123], [7.752, 3.027, 11.489], [9.838, 3.474, 7.518], [5.411, 2.758, 10.292], [8.956, 8.503, 7.536], [0.508, 2.233, 10.227], [1.946, 2.628, 13.777], [6.239, 2.26, 8.949], [4.578, 7.365, 7.917], [5.369, 8.294, 5.648], [9.338, 4.465, 5.169], [4.532, 7.427, 13.683], [8.583, 6.984, 5.258], [2.973, 9.179, 6.39], [9.974, 4.105, 12.097], [1.333, 9.26, 6.347], [5.412, 1.902, 7.564], [5.646, 3.863, 12.82], [9.041, 8.372, 5.914], [1.862, 10.467, 9.795], [1.845, 1.586, 6.245], [6.128, 7.353, 13.309], [5.596, 4.886, 7.289], [6.111, 2.673, 11.804], [6.176, 9.93, 9.29], [3.397, 1.702, 5.836], [4.389, 0.542, 16.272], [3.217, 5.222, 8.029], [0.969, 8.95, 7.903], [6.674, 5.241, 5.028], [6.642, 7.634, 21.545], [3.896, 6.709, 12.273], [0.098, 5.895, 21.919], [1.538, 2.479, 17.829], [8.327, 9.363, 16.661], [9.489, 2.38, 18.284], [2.54, 9.391, 21.966], [5.345, 9.383, 21.915], [2.859, 4.136, 20.142], [0.139, 4.147, 19.955], [1.924, 7.657, 16.225], [6.784, 2.284, 17.734], [2.541, 5.885, 21.96], [8.115, 0.637, 20.154], [6.641, 0.634, 21.542], [7.787, 9.388, 21.972], [0.268, 4.067, 17.846], [0.146, 0.638, 19.958], [4.064, 6.111, 14.574], [0.091, 2.398, 21.909], [2.865, 0.636, 20.151], [9.5, 4.107, 16.274], [5.396, 7.628, 19.957], [8.117, 7.641, 20.161], [3.056, 9.34, 16.639], [4.289, 5.863, 18.279], [8.252, 2.547, 14.355], [5.388, 4.133, 19.949], [2.535, 2.39, 21.961], [3.257, 1.772, 14.265], [5.606, 0.624, 17.835], [9.604, 7.678, 16.306], [3.03, 2.216, 16.376], [0.147, 7.652, 19.966], [1.857, 0.481, 16.305], [8.111, 4.142, 20.149], [3.979, 5.885, 20.432], [7.782, 2.387, 21.96], [9.229, 5.891, 20.445], [1.391, 4.14, 21.538], [3.238, 6.037, 16.506], [5.394, 0.63, 19.954], [9.518, 5.896, 18.256], [5.344, 5.879, 21.911], [5.802, 7.648, 17.911], [9.592, 0.616, 16.39], [0.472, 7.569, 17.757], [8.23, 5.935, 16.525], [5.34, 2.386, 21.908], [9.542, 9.375, 18.311], [4.092, 8.872, 14.186], [1.397, 7.641, 21.549], [1.392, 0.64, 21.543], [1.533, 5.646, 17.638], [3.98, 9.386, 20.437], [7.787, 5.884, 21.97], [9.225, 2.391, 20.435], [6.81, 5.838, 18.034], [0.097, 9.399, 21.93], [3.975, 2.387, 20.431], [4.278, 2.318, 18.257], [6.91, 4.242, 16.123], [6.847, 9.493, 18.063], [8.322, 2.278, 16.389], [1.666, 3.393, 15.229], [6.637, 4.135, 21.537], [0.48, 0.606, 17.836], [9.233, 9.391, 20.449], [2.866, 7.639, 20.154], [5.597, 4.093, 17.762], [1.568, 9.306, 18.105], [7.133, 7.689, 16.324], [9.883, 1.771, 11.834], [10.042, 3.42, 14.19], [4.242, 0.269, 13.449], [0.596, 1.918, 13.314], [7.249, 0.362, 15.682], [0.966, 7.41, 10.373], [3.956, 4.76, 13.123], [8.089, 5.934, 14.32], [4.081, 4.086, 16.39], [8.483, 8.028, 12.394], [7.085, 4.136, 14.181], [4.262, 9.444, 18.334], [7.577, 0.809, 13.695], [1.23, 4.016, 11.132], [4.411, 7.697, 16.544]]}, "structure_after_r2SCAN": {"cell_angstrom": [10.5, 10.5, 27.0], "elements": "O Si O O O O O O Si Si O O O Si O O O Si O O Si O O O Si Si O Si Si Si Si O O O O O O Si Si O Si O Si O O O O O Si Si O O O Si O O O Si O O Si O Si O O Si Si O O O O O Hf O O O Hf O O O O O O O O O Hf O Hf O O O O O O O Hf O O O O O Hf O Hf O O O Hf O Hf Hf Hf O O O Hf O Hf Hf O O O Hf Hf O Hf O Hf O O Hf O O O Hf O Hf Hf Hf O Hf O O Mg Li Mg O O Li Mg O O O Mg O Mg Mg O", "tags": "110000110001111101010001101100011000100010010101110001001001010101101000212111222211222212122122111221111212222212121111211221222122111112122111111111111111111", "positions_angstrom": [[7.672, 5.499, 11.604], [0.886, 1.076, 9.176], [7.84, 9.416, 5.496], [8.157, 5.403, 7.286], [1.144, 0.239, 5.743], [3.814, 4.537, 5.484], [7.234, 8.973, 10.227], [6.979, 0.835, 9.383], [5.002, 1.686, 6.018], [2.759, 5.348, 6.446], [5.724, 2.92, 5.273], [3.322, 10.118, 11.961], [4.687, 9.91, 9.729], [3.219, 9.724, 10.467], [2.875, 8.097, 10.193], [2.05, 5.745, 10.628], [7.448, 3.324, 8.794], [7.783, 6.562, 12.847], [1.737, 1.59, 7.865], [6.164, 1.016, 12.469], [8.158, 5.497, 5.658], [0.932, 2.723, 5.545], [3.029, 6.828, 5.865], [9.26, 4.81, 9.728], [8.609, 9.024, 11.16], [9.995, 9.21, 8.548], [9.838, 8.605, 10.065], [8.706, 4.317, 11.203], [6.322, 9.556, 6.062], [4.019, 7.942, 6.48], [8.679, 4.283, 8.336], [4.729, 5.875, 9.947], [8.891, -0.102, 11.956], [1.177, 5.092, 6.345], [6.14, 9.698, 7.68], [0.122, 8.522, 5.5], [2.589, 3.762, 12.6], [4.744, 5.787, 8.342], [5.435, 4.437, 5.727], [9.903, 0.354, 8.598], [3.389, 6.621, 10.675], [5.652, 0.36, 5.402], [0.051, 3.935, 6.123], [7.897, 2.87, 11.362], [9.838, 3.474, 7.518], [5.46, 2.63, 10.28], [8.956, 8.503, 7.536], [0.54, 2.172, 10.305], [2.262, 2.701, 13.801], [6.282, 2.21, 8.917], [4.578, 7.365, 7.917], [5.369, 8.294, 5.648], [9.338, 4.465, 5.169], [4.767, 7.224, 13.564], [8.583, 6.984, 5.258], [2.973, 9.179, 6.39], [10.03, 4.075, 12.06], [1.333, 9.26, 6.347], [5.412, 1.902, 7.564], [5.868, 3.612, 12.746], [9.041, 8.372, 5.914], [1.929, 10.47, 9.783], [1.845, 1.586, 6.245], [6.357, 7.229, 13.2], [5.596, 4.886, 7.289], [6.285, 2.443, 11.711], [6.234, 9.898, 9.293], [3.397, 1.702, 5.836], [5.041, 0.243, 15.762], [3.217, 5.222, 8.029], [0.969, 8.95, 7.903], [6.674, 5.241, 5.028], [7.391, 7.213, 21.125], [4.037, 6.745, 12.141], [0.847, 5.475, 21.499], [2.25, 2.035, 17.57], [9.002, 8.968, 16.315], [10.214, 2.014, 17.808], [3.289, 8.971, 21.546], [6.094, 8.962, 21.495], [3.608, 3.715, 19.722], [0.888, 3.726, 19.536], [2.563, 7.216, 15.888], [7.512, 1.888, 17.446], [3.29, 5.465, 21.54], [8.863, 0.216, 19.734], [7.389, 0.214, 21.122], [8.535, 8.967, 21.552], [1.017, 3.674, 17.332], [0.894, 0.218, 19.539], [4.407, 5.785, 14.258], [0.839, 1.978, 21.49], [3.613, 0.216, 19.731], [10.128, 3.772, 15.819], [6.144, 7.208, 19.537], [8.866, 7.22, 19.741], [3.703, 8.929, 16.217], [5.011, 5.45, 17.9], [8.639, 2.178, 13.957], [6.137, 3.712, 19.529], [3.283, 1.97, 21.541], [3.591, 1.784, 14.029], [6.342, 0.208, 17.338], [10.25, 7.265, 15.919], [3.718, 1.882, 16.152], [0.896, 7.232, 19.546], [2.537, 0.13, 15.918], [8.86, 3.722, 19.729], [4.728, 5.465, 20.012], [8.53, 1.967, 21.54], [9.978, 5.47, 20.025], [2.14, 3.719, 21.119], [3.839, 5.558, 16.226], [6.143, 0.209, 19.534], [10.222, 5.464, 17.833], [6.092, 5.458, 21.491], [6.458, 7.274, 17.493], [10.212, 0.204, 15.969], [1.145, 7.174, 17.38], [8.89, 5.574, 16.19], [6.088, 1.966, 21.488], [10.251, 8.958, 17.898], [4.293, 8.659, 14.095], [2.146, 7.22, 21.129], [2.14, 0.219, 21.124], [2.234, 5.298, 17.46], [4.729, 8.966, 20.018], [8.535, 5.464, 21.55], [9.973, 1.971, 20.016], [7.508, 5.486, 17.666], [0.845, 8.978, 21.51], [4.724, 1.966, 20.011], [5.009, 1.89, 17.847], [7.621, 3.803, 15.856], [7.56, 9.079, 17.725], [8.976, 1.926, 16.05], [2.27, 3.421, 15.338], [7.386, 3.715, 21.117], [1.151, 0.201, 17.413], [9.982, 8.971, 20.03], [3.614, 7.218, 19.734], [6.319, 3.7, 17.425], [2.24, 8.922, 17.694], [7.782, 7.338, 15.931], [9.948, 1.73, 12.114], [10.231, 3.56, 13.918], [4.416, 0.124, 13.399], [0.852, 2.056, 13.449], [7.75, 0.032, 15.521], [0.973, 7.347, 10.343], [4.259, 4.629, 12.738], [8.378, 5.596, 14.009], [4.842, 3.694, 16.024], [8.661, 7.818, 12.266], [7.397, 3.779, 13.972], [4.99, 9.064, 17.856], [7.728, 0.484, 13.557], [1.295, 3.96, 11.135], [5.054, 7.239, 16.131]]}, "run_times": ["melt and quench of 2 cells with the learned potential PET-MAD, 64 runs (159 atoms): 2,486 to 4,878 s each on 4 vCPUs (AMD EPYC, Intel Xeon).", "r²SCAN relaxation, 127 runs (159 atoms): 87 to 1,360 s each on 16 vCPUs (AMD EPYC, Intel Xeon).", "HSE06 single point, 4 runs (159 atoms): 569 to 758 s each on 16 vCPUs (Intel Xeon)."]}